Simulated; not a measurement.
{"formula": "C10H24GaN3", "space_group": "P-1", "property": "relaxed structure and formation energy", "method": {"name": "r²SCAN+rVV10", "program": "dft", "known_error": "On molecular and organic crystals with hydrogen in our tests, none with a Hubbard U, it put 14 formation energies 0.1 eV per atom below their measured enthalpies, and made volumes 5% too small, on average. Its competing phases and elements may have used any of our builds. Put on one zero, their energies agreed within 0.13 meV per atom in nine of ten, but about one magnetic run in fifty ended in another state."}, "notes": ["A learned potential took the relaxation's first steps, and DFT finished it. No distortion of lower symmetry was looked for, except any that an order of spins or orbitals brings, so the crystal may be unstable against one.", "The hull is built from a list of measured and predicted phases of these elements, in the same method. Most of those were relaxed by a learned potential and then loosely by DFT, which in a few left the potential's cell as it was.", "The formation energy leaves out zero-point energy, which matters with so much hydrogen.", "The cohesive energy is relative to free atoms, and not to free molecules.", "An organic compound can lie far above the hull and still keep, since its bonds change only over high barriers.", "The groups are judged by their atoms' distances, and leave out bonds to metals.", "A label such as N1 counts that element's sites, in the structure's order.", "Our list of phases has no other structure of this formula, so none was compared.", "In a crystal of molecules, the gap in r²SCAN+rVV10 was typically 35 to 45% narrower than by G₀W₀ in our tests."], "values": {"formation_energy_eV_per_atom": -0.107, "energy_above_hull_meV_per_atom": 160, "cohesive_energy_eV_per_atom": 4.07, "band_gap_eV": 4.5, "gap_is_direct": true, "least_direct_gap_eV": 4.5, "density_g_per_cm3": 1.41, "volume_Å3_per_atom": 7.92, "magnetic_order": "none", "covalent_groups_of_non_metals_per_formula_unit": {"C6H14N3": 1, "C2H5": 2}, "dimensions_of_bonding": 0, "is_polar": false, "nearest_neighbours_Å": {"H–C": 1.09, "N–C": 1.44, "Ga–C": 1.99}, "neighbours": {"N1": "3 C (1 at 1.47, 1 at 1.48 and 1 at 1.52 Å) and 1 Ga at 2.12 Å", "N2 and N3": "3 C at 1.44 to 1.47 Å", "H1, H2, H3, H4, H5, H6, H7, H8, H9, H10, H11, H12, H13, H14, H15, H16, H17, H18, H19, H20, H21, H22, H23 and H24": "1 C at 1.09 to 1.11 Å", "Ga": "3 C (1 at 1.99, 1 at 2.00 and 1 at 2.03 Å) and 1 N at 2.12 Å [GaC₃N tetrahedron, angles 102 to 120°]", "C1, C2 and C9": "3 H at 1.09 to 1.11 Å and 1 N at 1.45 to 1.48 Å", "C3": "1 H at 1.10 Å, 2 N at 1.45 and 1.52 Å (N–C–N 114°) and 1 Ga at 2.03 Å", "C4 and C8": "2 H at 1.09 to 1.11 Å (108° apart) and 2 N at 1.44 to 1.47 Å (N–C–N 112°)", "C5 and C6": "2 H at 1.10 Å (105° apart), 1 C at 1.53 Å and 1 Ga at 1.99 to 2.00 Å (C–C–Ga 113 to 118°)", "C7 and C10": "3 H at 1.09 to 1.10 Å and 1 C at 1.53 Å"}, "shortest_distances_of_other_pairs_Å": {"Ga–Ga": 3.72}, "lowest_mixture_of_other_formulas": [{"formula": "CH4", "space_group": "I-43m", "share_of_atoms": 0.592, "formation_energy_eV_per_atom": -0.258, "structure_is_from": "the Materials Project"}, {"formula": "NH3", "space_group": "P2_13", "share_of_atoms": 0.21, "formation_energy_eV_per_atom": -0.365, "structure_is_from": "the Materials Project"}, {"formula": "C", "share_of_atoms": 0.145}, {"formula": "GaN", "space_group": "P6_3mc", "share_of_atoms": 0.053, "formation_energy_eV_per_atom": -0.713, "structure_is_from": "the Materials Project"}], "energy_above_that_mixture_meV_per_atom": 160}, "structure": {"cell": {"a": 8.336, "b": 9.173, "c": 9.502, "alpha": 69.36, "beta": 64.16, "gamma": 72.33}, "sites": [["N", "2i", 0.0438, 0.3481, 0.3958], ["N", "2i", 0.2316, 0.1086, 0.3159], ["N", "2i", 0.2285, 0.1546, 0.5516], ["H", "2i", 0.0305, 0.0007, 0.6691], ["H", "2i", 0.052, 0.0949, 0.793], ["H", "2i", 0.0924, 0.2913, 0.1827], ["H", "2i", 0.1079, 0.8401, 0.4728], ["H", "2i", 0.1179, 0.4548, 0.8948], ["H", "2i", 0.1463, 0.2541, 0.9119], ["H", "2i", 0.1902, 0.6841, 0.6127], ["H", "2i", 0.1837, 0.7091, 0.9243], ["H", "2i", 0.2201, 0.6537, 0.4277], ["H", "2i", 0.2225, 0.9391, 0.7251], ["H", "2i", 0.2448, 0.7645, 0.142], ["H", "2i", 0.2536, 0.3844, 0.4323], ["H", "2i", 0.2787, 0.3413, 0.1898], ["H", "2i", 0.2649, 0.0574, 0.1058], ["H", "2i", 0.3072, 0.5173, 0.9641], ["H", "2i", 0.3487, 0.5674, 0.1881], ["H", "2i", 0.3963, 0.9192, 0.2169], ["H", "2i", 0.3996, 0.479, 0.6426], ["H", "2i", 0.3931, 0.9671, 0.4496], ["H", "2i", 0.4165, 0.6804, 0.8856], ["H", "2i", 0.4178, 0.2824, 0.6439], ["H", "2i", 0.4508, 0.3231, 0.7971], ["H", "2i", 0.4511, 0.1575, 0.3368], ["H", "2i", 0.4614, 0.1053, 0.096], ["Ga", "2i", 0.0027, 0.4049, 0.7074], ["C", "2i", 0.1288, 0.7121, 0.5234], ["C", "2i", 0.1265, 0.0423, 0.6904], ["C", "2i", 0.1419, 0.3178, 0.5091], ["C", "2i", 0.1651, 0.276, 0.2604], ["C", "2i", 0.1668, 0.3687, 0.8227], ["C", "2i", 0.243, 0.6451, 0.1431], ["C", "2i", 0.2902, 0.6378, 0.9708], ["C", "2i", 0.3368, 0.0924, 0.4125], ["C", "2i", 0.3447, 0.0446, 0.1765], ["C", "2i", 0.369, 0.363, 0.7217]], "relaxed_in": "r²SCAN+rVV10", "before_relaxation": {"source": "a measured one from the Crystallography Open Database", "space_group": "P-1", "cell": {"a": 8.516, "b": 9.299, "c": 9.704, "alpha": 69.66, "beta": 64.47, "gamma": 71.81}, "sites": [["N", "2i", 0.0449, 0.3514, 0.395], ["N", "2i", 0.2298, 0.1135, 0.3144], ["N", "2i", 0.2316, 0.158, 0.5448], ["H", "2i", 0.0498, 0.0194, 0.6508], ["H", "2i", 0.067, 0.0923, 0.7696], ["H", "2i", 0.0978, 0.2938, 0.1926], ["H", "2i", 0.0981, 0.8227, 0.4847], ["H", "2i", 0.1268, 0.4566, 0.8691], ["H", "2i", 0.1505, 0.2724, 0.9014], ["H", "2i", 0.1808, 0.6844, 0.6024], ["H", "2i", 0.1888, 0.7215, 0.9415], ["H", "2i", 0.2032, 0.6602, 0.4391], ["H", "2i", 0.216, 0.9509, 0.7066], ["H", "2i", 0.2377, 0.7511, 0.1556], ["H", "2i", 0.2407, 0.3797, 0.4431], ["H", "2i", 0.2652, 0.334, 0.1966], ["H", "2i", 0.2661, 0.062, 0.1161], ["H", "2i", 0.2889, 0.5431, 0.9737], ["H", "2i", 0.3252, 0.5695, 0.1911], ["H", "2i", 0.3852, 0.9376, 0.2117], ["H", "2i", 0.3868, 0.4618, 0.649], ["H", "2i", 0.3887, 0.9859, 0.4393], ["H", "2i", 0.3953, 0.681, 0.9146], ["H", "2i", 0.405, 0.2822, 0.659], ["H", "2i", 0.4303, 0.3279, 0.7917], ["H", "2i", 0.4355, 0.1547, 0.3391], ["H", "2i", 0.4376, 0.1042, 0.1103], ["Ga", "2i", 0.0055, 0.4043, 0.7032], ["C", "2i", 0.1237, 0.7092, 0.526], ["C", "2i", 0.1329, 0.0459, 0.6791], ["C", "2i", 0.1421, 0.3199, 0.5063], ["C", "2i", 0.1636, 0.2797, 0.2607], ["C", "2i", 0.1666, 0.3702, 0.8171], ["C", "2i", 0.234, 0.6471, 0.1521], ["C", "2i", 0.281, 0.6483, 0.9798], ["C", "2i", 0.3367, 0.0976, 0.4064], ["C", "2i", 0.3387, 0.049, 0.1767], ["C", "2i", 0.365, 0.3596, 0.7205]]}}, "measured": ["Measured at 100 K: a = 8.516 Å, b = 9.299 Å, c = 9.704 Å, α = 69.66°, β = 64.47° and γ = 71.81° (Kamps et al., Dalton Transactions, 2009; COD 7002373). The relaxed volume is 5.6% smaller. In the measured cell, the relaxed fractional coordinates put every atom but H within 0.14 Å of its measured place, and every H within 0.27 Å. A measured place of H is often rough, above all where it was found with X-rays, which hardly see H and put it too near the atom that it is bonded to."], "notes_on_the_results": {"notes": ["Its volume ends 6% smaller than in the measured structure from which it began. The calculation leaves out thermal and zero-point expansion.", "The strongest bonds, judged by their lengths, form separate Ga₂C₂₀N₆H₄₈ groups, and the shortest contact between those is H–H at 2.16 Å. Between atoms other than H it is C–C at 3.42 Å.", "The formation energy is relative to N₂ molecules, H₂ molecules, α-Ga and graphite.", "No moments survive from a start with parallel spins.", "The band gap is direct, at Γ."]}, "run_times": {"relaxation_and_ground_state": ["The learned potential PET-MAD, first guess at the structure, which DFT may not use (76 atoms): 50 s on 4 vCPUs (AMD EPYC).", "r²SCAN+rVV10 single point (76 atoms, 18 k-points, spin-polarised): 14 s on 16 vCPUs (AMD EPYC).", "r²SCAN+rVV10 relaxation, 2 runs (76 atoms): 28 s (80 k-points, 2 steps) and 31 s (18 k-points, 10 steps) on 16 vCPUs (AMD EPYC).", "r²SCAN+rVV10 single point with band energies, 2 runs (76 atoms, 3×3×3 k-mesh): 12 s (bands at 7 k-points) and 38 s (bands at 96 k-points) on 16 vCPUs (AMD EPYC).", "Together these used 36 vCPU-minutes."]}}